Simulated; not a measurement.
{"formula": "SrAl2S4", "space_group": "Cccm", "property": "electronic permittivity and Born charges", "method": {"name": "HSE06 perturbation theory, with the ions held, on the structure from r²SCAN", "program": "dft", "known_error": "In our tests of HSE06 on 19 crystals without moments, the electronic permittivity was typically 2% from the measured one, and at worst 35% too low."}, "notes": ["Those differ slightly, which adds to the error of any difference between the runs, and can by itself fail a check.", "The indices and the reflectance, at normal incidence, hold well below the gap and above the vibrations, and the polarisability is by Clausius and Mossotti's relation. A single permittivity is a mean over directions, and the single index and the reflectance follow from the mean electronic permittivity. The principal indices are listed lowest first, and the birefringence is their spread.", "Tensors have x along a and y in the plane of a and b, and a Born tensor is that of the atom at its site's listed position, with a row for each direction of the field. An element's sites are numbered in the structure's order.", "The structure's stability wasn't tested in HSE06.", "The remaining notes are on the crystal's structure and ground state.", "A real form can lie above another if it is made at high pressure or temperature. DFT can also misrank two forms, as r²SCAN puts rutile above anatase, and hcp Co above bcc.", "The gap in r²SCAN is typically 20 to 30% too narrow, by our tests."], "caution": "Some of these results are doubtful; see the notes after them.", "values": {"electronic_permittivity": 4.16, "refractive_index": 2.04, "principal_refractive_indices": [2.003, 2.004, 2.106], "birefringence": 0.103, "reflectance_below_the_gap": 0.117, "electronic_polarisability_Å3_per_formula_unit": 20.3, "electronic_permittivity_tensor": [[4.44, 0, 0], [0, 4.01, 0], [0, 0, 4.02]], "born_charges_e": [{"site": "Sr", "mean": 2.56, "tensor": [[1.96, 0, 0], [0, 2.84, 0], [0, 0, 2.88]]}, {"site": "Al", "mean": 2.4, "tensor": [[3.24, -0.22, 0], [-0.01, 2.0, 0], [0, 0, 1.97]]}, {"site": "S1", "mean": -1.84, "tensor": [[-2.11, -0.27, 0], [-0.28, -1.43, 0], [0, 0, -1.97]]}, {"site": "S2", "mean": -1.85, "tensor": [[-2.11, 0.2, 0], [0.19, -1.99, 0], [0, 0, -1.44]]}]}, "structure": {"cell": {"a": 5.936, "b": 10.555, "c": 10.584}, "sites": [["Sr", "4a", 0, 0, 0.25], ["Al", "8l", 0.001, 0.2606, 0], ["S", "8k", 0.25, 0.25, 0.1614], ["S", "8l", 0.2337, 0.911, 0]], "relaxed_in": "r²SCAN", "starting_structure": "a calculated one from the Materials Project"}, "ground_state": {"method": "r²SCAN", "program": "dft", "energy_above_hull_meV_per_atom": 9, "magnetic_order": "none"}, "notes_on_the_results": {"notes": ["The field's k-mesh was a little too coarse. So HSE06's response is corrected by two thirds of the change that r²SCAN shows from that mesh to a converged one, since HSE06's electronic permittivity changed by about that share in our tests. Uncorrected, the mean electronic permittivity is 4.11.", "The remaining notes are on the crystal's structure and ground state.", "The crystal lies 9 meV per atom above another structure of this formula, one from the Materials Project in space group Fddd."]}, "run_times": {"this_property": ["HSE06 single point (14 atoms, 12 k-points): 10 s on 16 vCPUs (AMD EPYC).", "HSE06 DFPT permittivity and Born charges with their ground state (14 atoms, 12 k-points): 8.6 min on 16 vCPUs (AMD EPYC).", "r²SCAN DFPT permittivity and Born charges with their ground state (14 atoms, 12 k-points): 88 s on 4 vCPUs (AMD EPYC).", "r²SCAN DFPT permittivity and Born charges with their ground state (14 atoms, 32 k-points, further k-points of its own for the field's response): 25 s on 4 vCPUs (Intel Xeon 6975P-C).", "Together these used 2.5 vCPU-hours."]}}